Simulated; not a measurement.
{"formula": "FeGe", "space_group": "C2/m", "property": "vacancy", "of": {"defect": "Ge vacancy", "site": ["Ge", "4i", 0.1898, 0, 0.8573], "ends_as": "Fe on Ge's site beside a vacancy of Fe", "charge": 0}, "method": {"name": "r²SCAN supercell, relaxed in a fixed cell", "program": "dft", "known_error": "In 25 pure metals the vacancy's energy was 0.3 eV from the measured one on average and up to 1.1 eV off; no alloy or metallic compound was checked, and of magnetic compounds only two oxides, whose O vacancies were 0.3 and 0.9 eV too high."}, "notes": ["It is in a ferromagnetic supercell of 64 atoms that repeats every 9.5 Å.", "An element's sites are numbered in the order in which the structure lists them.", "The remaining notes are on the crystal's structure and ground state.", "A real form can lie above another if it is made at high pressure or temperature. DFT can also misrank two forms, as r²SCAN puts rutile above anatase, and hcp Co above bcc.", "r²SCAN puts the magnetic metals Cr, Fe and Co too low in energy beside many of their compounds, so one that has been made can seem unstable, most of all where that element is among its competing phases.", "r²SCAN can give a metal moments that are too large, or that the real one lacks, and can choose the wrong order."], "caution": "Some of these results are doubtful; see the notes after them.", "structure": {"cell": {"a": 11.754, "b": 4.028, "c": 4.947, "beta": 104.42}, "sites": [["Fe", "2a", 0, 0, 0], ["Fe", "2c", 0, 0, 0.5], ["Fe", "4i", 0.2031, 0, 0.3712], ["Ge", "4i", 0.1898, 0, 0.8573], ["Ge", "4i", 0.4339, 0, 0.7076]], "relaxed_in": "r²SCAN", "starting_structure": "a calculated one from the Materials Project"}, "values": {"formation_energy_with_its_atom_put_in_its_element_eV": 0.87, "the_same_with_no_atom_moved_eV": 1.66, "element_as": "Ge (space group Fd-3m)", "change_of_net_moment_muB": 1.0}, "ground_state": {"method": "r²SCAN", "program": "dft", "energy_above_hull_meV_per_atom": 79, "magnetic_order": "ferromagnetic"}, "notes_on_the_results": {"notes": ["Of the sites that DFT relaxed, the cheapest is Ge1.", "Relaxing moves the nearest atoms: 6 Fe by between 2.02 Å inwards and 0.05 Å outwards; 2 Ge by 0.20 Å inwards. One Fe atom moves into the empty site and leaves its own, so the defect is an antisite beside a vacancy of Fe. The distances that shorten by 0.4 Å or more, to under 3.6 Å, are 2 Fe–Ge from 4.22 to 2.61 Å, 1 Fe–Fe from 4.37 to 2.79 Å, 1 Fe–Fe from 4.95 to 2.84 Å and 2 Fe–Ge from 4.41 to 3.60 Å.", "A learned potential (PET-OMat) gave DFT its first guesses. It also pushed the atoms around this vacancy to look for other minima, and the lowest that it reached in that way led DFT to the form that counts. Such a search can miss a still lower one. Also relaxed: Ge2 from a pushed guess, 0.18 eV higher (its largest move is Fe's 2.39 Å and its shortest new contact is Fe–Fe at 2.52 Å); Ge1 from its first guess, 0.39 eV higher (its largest move is Ge's 0.33 Å); Ge2 from its first guess, 0.73 eV higher (its largest move is Ge's 0.13 Å). That comparison is only on the relaxation's coarser k-points.", "The crystal lies above a mixture that has elemental Ge, so Ge's chemical potential in it may be above the element's, which would raise the energy by as much.", "The remaining notes are on the crystal's structure and ground state.", "Another structure of this formula, one from the Materials Project in space group P6/mmm, lies 20 meV per atom below the crystal."]}, "run_times": {"this_property": ["The learned potential PET-OMat, relaxations of a supercell with a vacancy (63 atoms, 2 defect positions): 44 s on 16 vCPUs (AMD EPYC).", "r²SCAN relaxation in a fixed cell, 6 runs (18 k-points, spin-polarised): from 2.3 min (63 atoms, 4 steps) to 3.3 min (63 atoms, 5 steps) on 16 vCPUs (AMD EPYC), summing to 16 min.", "r²SCAN single point, 4 runs (spin-polarised): from 76 s (8 atoms, 1,440 k-points) to 9.6 min (63 atoms, 180 k-points) on 16 vCPUs (AMD EPYC), summing to 15 min.", "r²SCAN single point (8 atoms, 144 k-points, spin-polarised): 17 s on 4 vCPUs (AMD EPYC).", "Together these used 8.5 vCPU-hours.", "Its runs, timed or not, include those on the perfect crystal, but not any shared ones behind its element's energy."]}}